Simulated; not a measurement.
{"formula": "CrNi9In2", "space_group": "P4/mmm", "property": "relaxed structure and formation energy", "method": {"name": "r²SCAN", "program": "dft", "known_error": "On magnetic metals in our tests, it missed measured formation enthalpies by 0.08 eV per atom and volumes by 2% on average. Its competing phases and elements may have used any of our builds. Put on one zero, their energies agreed within 0.13 meV per atom in nine of ten, but about one magnetic run in fifty ended in another state."}, "notes": ["A learned potential took the relaxation's first steps, and DFT finished it. No distortion of lower symmetry was looked for, except any that an order of spins or orbitals brings, so the crystal may be unstable against one.", "The hull is built from a list of measured and predicted phases of these elements, in the same method. Most of those were relaxed by a learned potential and then loosely by DFT, which in a few left the potential's cell as it was.", "In our tests the cohesive energies of 22 transition metals missed by 0.4 eV per atom on average, and a compound carries its elements' errors in proportion.", "The states at the Fermi level are averaged over about 0.1 eV.", "A label such as Ni1 counts that element's sites, in the structure's order.", "Our list of phases has no other structure of this formula, so none was compared.", "r²SCAN puts the magnetic metals Cr, Fe and Co too low in energy beside many of their compounds, so one that has been made can seem unstable, most of all where that element is among its competing phases. In our tests, the formation energies of CoSb, Co₂P, Zr₂Co, HfCo₂, FeGe, FeSi and Cr₃Si lay about 0.1 to 0.2 eV per atom above measured ones, but those of Pt's alloys with Cr or Fe (CrPt₃, FePt, FePt₃ and Fe₃Pt) lay about as far below.", "r²SCAN can give a metal moments that are too large, or that the real one lacks, and can choose the wrong order."], "structure": {"cell": {"a": 3.643, "c": 10.877}, "sites": [["Cr", "1a", 0, 0, 0], ["Ni", "1c", 0.5, 0.5, 0], ["Ni", "2e", 0, 0.5, 0.5], ["Ni", "2h", 0.5, 0.5, 0.3278], ["Ni", "4i", 0, 0.5, 0.1531], ["In", "2g", 0, 0, 0.3281]], "relaxed_in": "r²SCAN", "before_relaxation": {"source": "a guess, made by putting other elements into a structure that a learned potential had relaxed, and scaling its cell", "space_group": "P4/mmm", "cell": {"a": 3.642, "c": 10.901}, "sites": [["Cr", "1a", 0, 0, 0], ["Ni", "1c", 0.5, 0.5, 0], ["Ni", "2e", 0, 0.5, 0.5], ["Ni", "2h", 0.5, 0.5, 0.3282], ["Ni", "4i", 0, 0.5, 0.1547], ["In", "2g", 0, 0, 0.3317]]}}, "values": {"formation_energy_eV_per_atom": -0.02, "energy_above_hull_meV_per_atom": 54, "cohesive_energy_eV_per_atom": 4.2, "band_gap_eV": 0.0, "states_at_fermi_level_per_eV_per_atom": 0.88, "unenhanced_sommerfeld_coefficient_mJ_per_K2_per_mol_of_atoms": 2.06, "density_g_per_cm3": 9.31, "volume_Å3_per_atom": 12.03, "magnetic_order": "ferrimagnetic", "kind_of_order_is_decided_in_this_method": true, "net_moment_μB_per_formula_unit": 0.31, "dimensions_of_bonding": 3, "is_polar": false, "nearest_neighbours_Å": {"Cr–Ni": 2.47, "Ni–Ni": 2.47, "Ni–In": 2.58}, "neighbours": {"Cr": "12 Ni (8 at 2.47 and 4 at 2.58 Å) [cuboctahedron]", "Ni1": "8 Ni at 2.47 Å and 4 Cr at 2.58 Å [cuboctahedron]", "Ni2": "8 Ni (4 at 2.58 and 4 at 2.61 Å) and 4 In at 2.61 Å [cuboctahedron]", "Ni3": "4 In at 2.58 Å and 8 Ni (4 at 2.61 and 4 at 2.63 Å) [cuboctahedron]", "Ni4": "2 Cr at 2.47 Å, 8 Ni (2 at 2.47, 4 at 2.58 and 2 at 2.63 Å) and 2 In at 2.63 Å [cuboctahedron]", "In": "12 Ni (4 at 2.58, 4 at 2.61 and 4 at 2.63 Å) [cuboctahedron]"}, "shortest_distances_of_other_pairs_Å": {"Cr–In": 3.57, "Cr–Cr": 3.64, "In–In": 3.64}, "lowest_mixture_of_other_formulas": [{"formula": "Ni", "share_of_atoms": 0.583}, {"formula": "NiIn", "space_group": "P6/mmm", "share_of_atoms": 0.333, "formation_energy_eV_per_atom": -0.222, "structure_is_from": "the Materials Project"}, {"formula": "Cr", "share_of_atoms": 0.083}], "energy_above_that_mixture_meV_per_atom": 54}, "notes_on_the_results": {"notes": ["The formation energy is relative to antiferromagnetic bcc Cr, ferromagnetic fcc Ni and tetragonal In."]}, "run_times": {"relaxation_and_ground_state": ["The learned potential PET-OMat, first guess at the structure, which DFT may not use (12 atoms): 7 s on 4 vCPUs (Intel Xeon).", "r²SCAN single point (12 atoms, 100 k-points, spin-polarised): 3.5 min on 4 vCPUs (AMD EPYC).", "r²SCAN relaxation, 3 runs (spin-polarised): from 10 s (12 atoms, 256 k-points, 5 steps) to 4.0 min (48 atoms, 98 k-points, 6 steps) on 16 vCPUs, summing to 5.0 min.", "r²SCAN single point, 6 runs (12 atoms, light settings): from 17 s (324 k-points) to 71 s (400 k-points, spin-polarised) on 4 vCPUs (Intel Xeon), summing to 4.6 min.", "r²SCAN single point, 10 runs (spin-polarised): from 10 s (12 atoms, 588 k-points) to 1.9 min (48 atoms, 196 k-points) on 16 vCPUs, summing to 6.4 min.", "r²SCAN single point with band energies (12 atoms, 784 k-points, bands at 156 k-points, spin-polarised): 25 s on 16 vCPUs (AMD EPYC).", "Together these used 3.7 vCPU-hours."]}}